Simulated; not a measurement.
{"formula": "In3SnBi4", "space_group": "C2/m", "property": "optical response and colour of a metal", "method": {"name": "r²SCAN+rVV10", "program": "dft", "known_error": "In our tests on 21 metals, its reflectance near 633 nm missed the measured one by 4 percentage points in the median, but by 19 to 28 in copper, TiN and AuAl₂, and in an earlier test by 38 in VN."}, "notes": ["The spectrum is that of independent particles, without local fields or spin–orbit coupling. The free electrons' damping isn't calculated, but taken as 0.1 eV. The transitions between bands are smeared by 0.1 eV, and their lifetimes, which would smooth peaks and dips, are left out.", "A reflectance is a flat surface's at normal incidence, and the colour is that of its mirror reflection in daylight. They and ε are means over polarisations. The film is free-standing and has that mean ε, and the sunlight is AM1.5G. The sphere is far smaller than the wavelength, and a value for a range is a mean over photon energy.", "The lowest plasmon is taken as the first energy at which ε₁ rises through zero with an ε₂ under 2, or under 5 if that zero is sharp. The strongest peak of energy loss can lie far higher. Over 8 eV ε₁ often grazes zero, so the plasmon can be many eV wide, and another zero could have counted. Its energy hasn't been tested against measurement."], "caution": "The crystal's structure or ground state is in some doubt; see the notes after the results.", "values": {"unscreened_plasma_energy_of_free_electrons_eV": 5.74, "least_unscreened_plasma_energy_over_polarisations_eV": 4.57, "polarisation_of_plasmon_and_onset": "in the direction in which the crystal conducts best", "lowest_plasmon_eV": 12.86, "interband_onset_eV": null, "reflectance_percent": {"450 nm": 73, "550 nm": 76, "633 nm": 75, "650 nm": 75}, "permittivity_at_633_nm": {"ε1": -21, "ε2": 26}, "interband_ε2": {"0.5 eV": 172, "0.75 eV": 104, "1 eV": 60, "1.25 eV": 42, "1.5 eV": 33, "2 eV": 25, "3 eV": 12, "5 eV": 3.5}, "plasmonic_quality_−ε1/ε2_at_633_nm": 0.79, "colour_CIELAB": {"L*": 89, "a*": -1, "b*": 2, "C*": 2}, "sunlight_absorbed_by_an_opaque_piece_percent": 22, "daylight_through_a_10_nm_film_percent": 15, "width_of_hyperbolic_range_eV": 0.0, "absorption_of_a_small_sphere_in_water_um2_per_um3": {"400 to 700 nm": 9.8, "700 to 1350 nm": 2.3}, "mean_interband_ε2_from_800_to_2500_nm": 74}, "structure": {"cell": {"a": 23.771, "b": 4.503, "c": 4.556, "beta": 99.31}, "sites": [["In", "2a", 0, 0, 0], ["In", "4i", 0.2494, 0, 0.2686], ["Sn", "2d", 0, 0.5, 0.5], ["Bi", "4i", 0.1004, 0, 0.6103], ["Bi", "4i", 0.345, 0, 0.8873]], "relaxed_in": "r²SCAN+rVV10", "starting_structure": "a calculated one from the Alexandria database"}, "ground_state": {"method": "r²SCAN+rVV10", "program": "dft", "energy_above_hull_meV_per_atom": 119, "magnetic_order": "none"}, "notes_on_the_results": {"notes": ["The free electrons' plasma energy is 5.74 eV (6.3 at 37° from c, 6.2 along b and 4.6 at 27° from a). The plasmon is given for light polarised in the direction in which the crystal conducts best. With the transitions between bands, the lowest plasmon lies at 12.86 eV, where that polarisation's ε₁ rises through zero and ε₂, with the free electrons' part, is 0.45.", "For light polarised in the direction in which the crystal conducts best, the ε₂ of the transitions between bands is already over 1 at 0.3 eV, the lowest energy that is looked at, so no onset is given. A clear window, in which it stays under 1 just above the plasmon, is looked for only where the plasmon lies under 5 eV.", "At 633 nm, depending on the polarisation, the reflectance runs from 70 to 77%, a contrast of 7 points.", "The absorption of a small sphere of it in water has no strong, clear peak between 0.5 and 5 eV, but rises to 92 μm² per μm³ by 5 eV. The sphere's plasmon needs ε₁ near −3.5 and a small ε₂.", "The remaining notes are on the crystal's structure and ground state.", "The crystal's relaxation moved far from the starting structure."]}, "run_times": {"this_property": ["r²SCAN+rVV10 single point with independent-particle optics (8 atoms, 240 k-points, 125 bands, k·p interpolation between the k-points): 97 s on 16 vCPUs (Intel Xeon)."]}}